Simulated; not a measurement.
{"formula": "RhPd5In2", "space_group": "Pbam", "property": "electric field gradients and quadrupole couplings", "method": {"name": "r²SCAN", "program": "our DFT code", "known_error": "In our tests on 74 crystals, 83 quadrupole couplings of various elements lay typically 10% from the measured ones, and within 25% four times in five, though small ones can be far off."}, "notes": ["The gradients are for atoms at rest. Vzz is the tensor's principal value of largest size. A coupling is the size of eQVzz/h, for the isotope's tabulated quadrupole moment Q (Stone, IAEA, INDC(NDS)-0833, 2021). A site's number counts its element's sites in the structure's order.", "Spin–orbit coupling is left out, which can move the gradients at and beside In. In our tests it moved some heavy elements' by next to nothing, and Bi's in Bi₂Se₃ by over half."], "caution": "Some of these results are doubtful; see the notes after them.", "structure": {"cell": {"a": 5.664, "b": 11.343, "c": 3.944}, "sites": [["Rh", "2a", 0, 0, 0], ["Pd", "2c", 0, 0.5, 0], ["Pd", "4g", 0.0009, 0.2497, 0], ["Pd", "4h", 0.2473, 0.1234, 0.5], ["In", "4h", 0.2493, 0.8752, 0.5]], "relaxed_in": "r²SCAN", "starting_structure": "a calculated one from the Alexandria database"}, "values": {"sites": {"Rh": {"Vzz_1e21_V_per_m2": 1.7, "asymmetry": 0.79}, "Pd1": {"Vzz_1e21_V_per_m2": -3.5, "asymmetry": 0.55, "isotope": "105Pd", "quadrupole_coupling_size_MHz": 55.9, "highest_NQR_line_MHz": 15.9}, "Pd2": {"Vzz_1e21_V_per_m2": -3.48, "asymmetry": 0.01, "isotope": "105Pd", "quadrupole_coupling_size_MHz": 55.5, "highest_NQR_line_MHz": 16.7}, "Pd3": {"Vzz_1e21_V_per_m2": -2.33, "asymmetry": 0.99, "isotope": "105Pd", "quadrupole_coupling_size_MHz": 37.2, "highest_NQR_line_MHz": 9.86}, "In": {"Vzz_1e21_V_per_m2": 1.08, "asymmetry": 0.41, "Vzz_axis": "at 45° to its shortest bond (to Pd)", "isotope": "115In", "quadrupole_coupling_size_MHz": 20.2, "highest_NQR_line_MHz": 3.33}}}, "ground_state": {"method": "r²SCAN", "program": "our DFT code", "energy_above_hull_meV_per_atom": 76, "magnetic_order": "none"}, "notes_on_the_results": {"notes": ["By Löwdin's projections, In's p orbital along the axis of Vzz holds 0.69 electrons, and the two across it 0.69 each on average. These counts move charge from anions to cations, so they compare only between sites with like neighbours, and to about 0.03 electron. In our tests an imbalance of under 0.2 electron followed the gradient poorly.", "The gradient at Pd1, Pd2 and Pd3 is what is left of large parts that cancel. In our repeats of gradients over 0.3 × 10²¹ V/m² that passed our other checks, our DFT code's and VASP's sizes differed by over a quarter at 3 of 36 sites of Pd and 12 of 55 of Pt.", "At Rh, Pd1, Pd2 and Pd3, a coarser mesh of k-points may change the gradient by up to a quarter, or by 0.04 × 10²¹ V/m² where it is small.", "Where the asymmetry is near 1, Vzz's sign and axis say little."]}, "run_times": {"this_property": ["Our DFT code, r²SCAN single point with electric field gradients, 2 runs (16 atoms): 8 s (324 k-points) and 39 s (704 k-points) on 16 vCPUs.", "Our DFT code, r²SCAN single point (16 atoms, 324 k-points): 17 s on 16 vCPUs (AMD EPYC).", "Together these used 17 vCPU-minutes."]}}